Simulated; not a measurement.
{"material": "amorphous SiO₂/largely crystalline HfO₂ with an oxide layer of 50% Ga and 50% V", "family": "dipole layers between amorphous silica and largely crystalline hafnia", "design": {"dopant": "V", "codopant": "Ga", "share": 50}, "added_cations_1e14_per_cm2": {"Ga": 3.63, "V": 3.63}, "method": "Learned potentials made this structure. NEP89 quenched the two films, and PET-MAD relaxed them, and then, with every mass set to 25 u, melted the middle of the stack at 5000 K, held it at 3200 K for 4.5 ps, cooled it to 1400 K in 9 ps and then to 100 K, and relaxed it. r²SCAN at 500 eV (PAW, Γ point, dipole correction) then relaxed it for up to 12 steps, towards 0.12 eV/Å. Atoms tagged 0 stayed where the potentials put them, and those tagged 2 moved as one body. The undoped stacks' and crystalline oxides' values were calculated beforehand in the DFT code, with the same PAW files. A threshold shift is the vacuum step of a blank, which is the same stack with a layer of HfO₂, less this stack's.", "check_against_measurements": "This method missed its check: for six elements, differences between mean shifts were 0.32 V off, where 0.25 was allowed and predicting no change gives 0.44. That supports a large change's direction, and not its size. The other quantities are unchecked. No measured shift was compared for Ga. No measured shift was compared for V.", "limits": "There is no silicon channel, gate metal or fixed charge, and the layer was put at the interface by hand. The potentials have no explicit long-range electrostatics. PET-MAD's energies favour large dipoles more than r²SCAN's do, so it probably exaggerates differences between layers. The slab's free faces can set its gap. The melt's height is fixed by an assumed volume for each oxide, which the added thickness mostly repeats.", "note": "This is one small glass. Its step scatters from glass to glass by 0.6 to 1.2 V, depending on the layer, so only the mean of many is a prediction. A state's shares are as the DFT code divides it among the atoms, and another division would give other shares.", "zero_of_the_shifts": "The blank only adds HfO₂ to HfO₂, which should shift nothing, yet its vacuum step lies 0.26 ± 0.05 V from that of the stack with no layer, for an unknown cause. So the zero of these shifts is unsure by about that much, and those from the blank were mostly more negative than the measured ones. This layer's mean shift is negative from the blank and positive from the stack with no layer, so the calculation doesn't show which way it moves a threshold.", "threshold_shift_of_all_cells_V": {"mean": -0.063, "standard_error": 0.073, "cells": 124, "mean_from_the_stack_with_no_layer": 0.216}, "r2SCAN": {"vacuum_step_hafnia_less_silica_eV": -1.712, "slab_gap_eV": 1.571, "highest_filled_state_shares": {"O": 0.96, "Si": 0.03, "Hf": 0.01, "V": 0.0, "Ga": 0.01}, "lowest_empty_state_shares": {"O": 0.23, "Si": 0.0, "Hf": 0.04, "V": 0.73, "Ga": 0.0}, "threshold_shift_V": 0.01, "largest_force_left_eV_per_angstrom": 0.111, "dopants": {"Ga": {"effective_coordination_number": 4.04, "oxygen_bond_angstrom": 1.857, "share_of_its_oxygens_on_Si": 0.47, "share_of_its_oxygens_on_Hf": 0.73}, "V": {"effective_coordination_number": 4.24, "oxygen_bond_angstrom": 1.74, "share_of_its_oxygens_on_Si": 0.17, "share_of_its_oxygens_on_Hf": 0.83}}, "Si_O_Si_bridges": 42, "oxygens_on_one_Si": 12, "O_O_bonds": 0}, "structure_from_the_learned_potentials": {"cell_angstrom": [10.5, 10.5, 29.0], "elements": "O O O O O Si Si Si Si O Si Si O O O O O O O O Si Si O O Si Si O O O O Si O O Si Si O O Si O O Si Si Si Si O Si O O O O O O Si Si O O O Si O O O O O Si O O O O O Si O O Hf O Hf Hf Hf Hf O O O O O O O O O O O Hf O O O O O O O O O O O O O O Hf Hf Hf O O O O O Hf Hf Hf O O O O O Hf Hf Hf Hf Hf Hf O Hf O Hf Hf O O O O O Hf Hf O O Hf O O O O V Ga O O O O O Ga O O O O V O O O Ga O Ga O V V O", "tags": "011010011110010011100101011000111100001111111011100001110000000000111001221111211121211221222121121212211212212121211212122122221122111121222112111111111111111111111111", "positions_angstrom": [[1.5, 6.109, 8.505], [0.032, 1.563, 11.564], [9.671, 8.821, 15.869], [9.453, 1.032, 5.178], [0.952, 6.783, 13.778], [4.208, 8.184, 6.184], [9.647, 2.476, 5.973], [10.028, 5.996, 13.77], [1.005, 8.147, 12.888], [3.543, 9.58, 10.262], [7.167, 4.46, 9.473], [3.072, 6.487, 8.372], [7.533, 4.379, 7.875], [9.832, 5.198, 12.38], [8.498, 3.562, 5.56], [2.8, 2.696, 7.498], [1.994, 1.616, 9.664], [0.711, 3.874, 10.566], [7.368, 7.28, 11.678], [9.347, 2.106, 7.536], [7.524, 4.675, 6.288], [9.966, 4.919, 10.781], [7.769, 8.031, 7.617], [2.474, 2.47, 12.061], [6.704, 9.218, 7.647], [0.347, 7.135, 8.851], [8.81, 7.052, 14.063], [3.265, 4.152, 5.413], [8.193, 6.123, 5.904], [9.105, 8.671, 5.377], [1.321, 2.389, 10.94], [6.798, 4.541, 12.334], [9.027, 0.693, 9.686], [6.542, 3.073, 11.681], [9.963, 10.041, 5.69], [0.976, 9.902, 5.17], [5.645, 8.907, 6.462], [2.952, 1.328, 8.362], [5.862, 0.253, 10.979], [1.852, 1.594, 18.28], [4.704, 6.801, 14.501], [2.601, 8.286, 10.38], [9.044, 1.03, 11.254], [6.379, 6.051, 11.79], [10.017, 6.34, 9.986], [2.338, 2.895, 5.941], [7.86, 2.057, 11.878], [3.426, 6.95, 9.898], [6.29, 5.694, 10.129], [3.351, 7.867, 7.537], [0.69, 3.065, 5.809], [9.98, 10.101, 7.312], [4.397, 5.188, 6.051], [4.98, 10.202, 9.784], [5.852, 9.085, 9.007], [2.073, 3.3, 15.604], [5.934, 4.643, 5.848], [2.359, 10.478, 5.786], [3.961, 5.355, 7.62], [3.424, 9.337, 5.364], [2.252, 0.192, 7.418], [2.692, 1.472, 5.191], [4.458, 0.77, 8.626], [8.807, 7.499, 6.51], [10.143, 7.243, 7.373], [4.354, 6.725, 5.436], [1.178, 8.391, 9.523], [8.62, 4.251, 10.198], [6.33, 3.17, 10.064], [9.003, 0.622, 8.094], [7.481, 0.161, 7.664], [2.305, 8.156, 11.96], [3.998, 4.953, 23.401], [5.148, 3.202, 23.826], [8.408, 8.464, 19.739], [2.802, 1.469, 16.458], [7.665, 8.088, 15.668], [5.63, 10.109, 18.093], [10.397, 3.212, 23.83], [1.638, 0.068, 20.174], [2.836, 0.961, 14.525], [6.84, 10.104, 19.84], [2.705, 3.21, 23.776], [10.379, 8.476, 18.537], [5.468, 4.953, 22.012], [6.814, 3.154, 20.206], [7.042, 4.854, 18.295], [5.467, 8.455, 22.009], [10.394, 10.211, 23.824], [6.638, 0.387, 12.911], [7.952, 10.209, 23.775], [7.994, 8.459, 21.818], [5.468, 1.456, 22.007], [7.621, 7.908, 17.916], [2.703, 10.206, 23.772], [9.95, 5.25, 18.039], [9.398, 10.282, 20.068], [2.747, 1.462, 21.817], [9.288, 0.964, 17.878], [2.745, 8.46, 21.812], [6.95, 1.448, 14.57], [5.145, 10.205, 23.822], [5.142, 6.703, 23.824], [9.305, 6.639, 20.106], [5.964, 6.75, 18.375], [1.333, 10.211, 22.299], [7.941, 1.315, 16.206], [7.996, 4.957, 21.82], [10.393, 6.708, 23.826], [5.227, 6.452, 12.977], [7.951, 6.712, 23.775], [4.024, 3.029, 19.816], [6.586, 3.206, 22.3], [5.602, 3.415, 18.616], [1.336, 3.212, 22.301], [4.116, 0.652, 19.211], [8.451, 3.308, 16.438], [7.997, 1.461, 21.819], [8.121, 6.03, 16.204], [7.955, 3.209, 23.777], [2.778, 4.759, 19.711], [3.995, 8.454, 23.398], [9.246, 8.458, 23.403], [8.43, 4.778, 19.778], [6.582, 6.705, 22.3], [9.249, 4.958, 23.404], [2.701, 6.71, 23.768], [4.001, 1.455, 23.4], [1.635, 6.411, 20.015], [8.194, 1.442, 19.64], [6.584, 10.207, 22.3], [0.217, 8.46, 22.013], [7.027, 9.958, 16.572], [9.326, 3.066, 19.748], [3.665, 8.038, 14.61], [7.252, 9.127, 13.946], [9.249, 1.46, 23.404], [0.367, 10.434, 18.601], [0.219, 1.464, 22.013], [2.746, 4.955, 21.815], [1.331, 6.709, 22.297], [5.879, 7.108, 15.618], [4.668, 10.404, 13.245], [0.217, 4.959, 22.011], [5.393, 2.325, 12.549], [2.794, 1.507, 19.845], [3.718, 1.516, 12.9], [2.258, 5.039, 17.612], [6.669, 1.705, 17.988], [4.851, 8.352, 18.29], [9.672, 0.84, 15.069], [1.086, 9.435, 13.932], [0.243, 6.726, 18.921], [1.652, 3.171, 20.212], [4.17, 3.09, 16.961], [10.178, 4.951, 15.032], [1.297, 10.385, 16.603], [0.164, 10.009, 15.295], [10.183, 8.277, 12.031], [4.256, 0.059, 16.499], [3.901, 5.477, 15.175], [8.455, 8.352, 12.601], [4.575, 5.283, 18.798], [3.888, 9.805, 14.775], [8.488, 10.253, 12.081], [3.103, 4.399, 16.306], [9.185, 4.828, 16.463], [6.742, 6.875, 20.164]]}, "structure_after_r2SCAN": {"cell_angstrom": [10.5, 10.5, 29.0], "elements": "O O O O O Si Si Si Si O Si Si O O O O O O O O Si Si O O Si Si O O O O Si O O Si Si O O Si O O Si Si Si Si O Si O O O O O O Si Si O O O Si O O O O O Si O O O O O Si O O Hf O Hf Hf Hf Hf O O O O O O O O O O O Hf O O O O O O O O O O O O O O Hf Hf Hf O O O O O Hf Hf Hf O O O O O Hf Hf Hf Hf Hf Hf O Hf O Hf Hf O O O O O Hf Hf O O Hf O O O O V Ga O O O O O Ga O O O O V O O O Ga O Ga O V V O", "tags": "011010011110010011100101011000111100001111111011100001110000000000111001221111211121211221222121121212211212212121211212122122221122111121222112111111111111111111111111", "positions_angstrom": [[1.5, 6.109, 8.505], [0.05, 1.536, 11.555], [9.734, 8.708, 15.743], [9.453, 1.032, 5.178], [0.99, 6.704, 13.715], [4.208, 8.184, 6.184], [9.647, 2.476, 5.973], [10.08, 5.897, 13.689], [1.037, 8.055, 12.813], [3.55, 9.578, 10.268], [7.167, 4.399, 9.454], [3.072, 6.487, 8.372], [7.533, 4.379, 7.875], [9.872, 5.102, 12.312], [8.498, 3.562, 5.56], [2.8, 2.696, 7.498], [1.99, 1.57, 9.655], [0.737, 3.831, 10.502], [7.43, 7.158, 11.613], [9.347, 2.106, 7.536], [7.524, 4.675, 6.288], [9.983, 4.861, 10.71], [7.769, 8.031, 7.617], [2.5, 2.41, 12.025], [6.704, 9.218, 7.647], [0.344, 7.129, 8.841], [8.851, 6.935, 13.977], [3.265, 4.152, 5.413], [8.193, 6.123, 5.904], [9.105, 8.671, 5.377], [1.332, 2.357, 10.918], [6.812, 4.451, 12.302], [9.062, 0.639, 9.682], [6.548, 2.985, 11.646], [9.963, 10.041, 5.69], [0.976, 9.902, 5.17], [5.645, 8.907, 6.462], [2.952, 1.328, 8.362], [5.9, 0.227, 10.92], [1.944, 1.45, 18.128], [4.756, 6.68, 14.445], [2.625, 8.269, 10.352], [9.076, 0.977, 11.243], [6.406, 5.959, 11.746], [10.007, 6.294, 9.945], [2.338, 2.895, 5.941], [7.866, 1.976, 11.846], [3.456, 6.938, 9.886], [6.257, 5.61, 10.105], [3.351, 7.867, 7.537], [0.69, 3.065, 5.809], [9.98, 10.101, 7.312], [4.397, 5.188, 6.051], [4.978, 10.184, 9.752], [5.839, 9.054, 8.993], [2.142, 3.145, 15.478], [5.934, 4.643, 5.848], [2.359, 10.478, 5.786], [3.961, 5.355, 7.62], [3.424, 9.337, 5.364], [2.252, 0.192, 7.418], [2.692, 1.472, 5.191], [4.458, 0.77, 8.626], [8.807, 7.499, 6.51], [10.143, 7.243, 7.373], [4.354, 6.725, 5.436], [1.189, 8.376, 9.521], [8.623, 4.188, 10.17], [6.348, 3.093, 10.03], [9.003, 0.622, 8.094], [7.481, 0.161, 7.664], [2.354, 8.083, 11.926], [4.12, 4.77, 23.226], [5.27, 3.019, 23.65], [8.526, 8.294, 19.579], [2.89, 1.328, 16.316], [7.731, 7.946, 15.553], [5.717, 9.937, 17.959], [10.52, 3.029, 23.654], [1.763, -0.106, 20.002], [2.871, 0.816, 14.399], [6.95, 9.944, 19.691], [2.828, 3.027, 23.601], [10.493, 8.303, 18.383], [5.59, 4.77, 21.837], [6.925, 2.989, 20.037], [7.145, 4.667, 18.113], [5.589, 8.272, 21.834], [10.516, 10.028, 23.649], [6.662, 0.276, 12.843], [8.074, 10.026, 23.6], [8.116, 8.276, 21.643], [5.591, 1.273, 21.832], [7.714, 7.764, 17.77], [2.825, 10.024, 23.597], [10.044, 5.075, 17.891], [9.511, 10.113, 19.914], [2.869, 1.279, 21.642], [9.382, 0.799, 17.733], [2.867, 8.277, 21.637], [6.938, 1.326, 14.5], [5.267, 10.022, 23.647], [5.264, 6.52, 23.649], [9.424, 6.468, 19.953], [6.063, 6.579, 18.189], [1.455, 10.028, 22.124], [8.004, 1.165, 16.076], [8.118, 4.774, 21.645], [10.516, 6.525, 23.65], [5.275, 6.39, 12.917], [8.073, 6.529, 23.6], [4.146, 2.875, 19.692], [6.708, 3.023, 22.125], [5.704, 3.24, 18.457], [1.458, 3.029, 22.126], [4.222, 0.534, 19.029], [8.525, 3.152, 16.28], [8.12, 1.278, 21.644], [8.196, 5.893, 16.091], [8.077, 3.026, 23.602], [2.901, 4.596, 19.55], [4.117, 8.272, 23.223], [9.368, 8.275, 23.228], [8.529, 4.613, 19.604], [6.704, 6.522, 22.125], [9.371, 4.775, 23.229], [2.823, 6.527, 23.593], [4.123, 1.272, 23.225], [1.742, 6.234, 19.865], [8.298, 1.277, 19.476], [6.706, 10.024, 22.124], [0.339, 8.277, 21.838], [7.113, 9.805, 16.447], [9.43, 2.904, 19.594], [3.715, 7.907, 14.571], [7.259, 8.993, 13.845], [9.371, 1.278, 23.229], [0.467, 10.263, 18.454], [0.341, 1.281, 21.838], [2.868, 4.772, 21.64], [1.453, 6.526, 22.122], [5.927, 6.955, 15.576], [4.698, 10.275, 13.132], [0.339, 4.776, 21.836], [5.395, 2.244, 12.505], [2.884, 1.367, 19.678], [3.75, 1.408, 12.799], [2.336, 4.87, 17.485], [6.763, 1.544, 17.843], [4.948, 8.185, 18.178], [9.718, 0.739, 14.914], [1.126, 9.363, 13.813], [0.356, 6.551, 18.765], [1.777, 2.99, 20.033], [4.264, 2.938, 16.805], [10.252, 4.824, 14.925], [1.364, 10.252, 16.464], [0.21, 9.914, 15.171], [10.217, 8.172, 11.955], [4.347, -0.077, 16.364], [3.958, 5.332, 15.05], [8.493, 8.261, 12.513], [4.676, 5.117, 18.611], [3.934, 9.67, 14.657], [8.551, 10.18, 12.061], [3.18, 4.242, 16.173], [9.246, 4.674, 16.335], [6.848, 6.674, 19.982]]}, "run_times": ["melt and quench of 2 cells with the learned potential PET-MAD, 64 runs (168 atoms): 2,579 to 6,578 s each on 4 vCPUs (AMD EPYC, Intel Xeon).", "r²SCAN relaxation, 128 runs (168 atoms): 126 to 1,663 s each on 16 vCPUs (AMD EPYC, Intel Xeon).", "HSE06 single point, 4 runs (168 atoms): 616 to 1,709 s each on 16 vCPUs (AMD EPYC, Intel Xeon)."]}